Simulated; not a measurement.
{"fragment": "SiH2I2", "formula": "SiH2I2", "face": "HfSi(210)", "about": "Part of a network of reactions for the thermal atomic layer deposition of HfSi on itself. The slab was cut from the crystal at rev-vdW-DF2's lattice (a = 6.878, b = 3.778, c = 5.234 Å), and is 6.0 Å thick, with its lowest 42% of atoms held and Si outermost. In rev-vdW-DF2 it had the lowest surface energy of 39 endings of 9 low-index faces that aren't polar, each in its smallest cell, at chemical potentials midway between those of the film's equilibria with its two neighbouring solids. In rev-vdW-DF2's tests of this slab with Cl, CO and an adatom, a finer k-mesh than the energies' moved an energy of adsorption by up to 0.004 eV (0.2%), a wider cell (where the site was the same) by 0.009 eV (0.5%), and more held layers by 0.07 eV (4.1%), where the percentages are of those energies' mean size.", "method": "Plane-wave PAW DFT. rev-vdW-DF2 made the structures and vibrations, from starts that learned potentials proposed, and r²SCAN+rVV10, optB88-vdW and RPBE are single points on those structures. optB88-vdW is close kin to rev-vdW-DF2, so their agreement shows little, and RPBE has no dispersion, so it binds large fragments too weakly. A star marks what is adsorbed. Each fragment is alone in its cell on a clean face, where a film that grows is crowded and rough. Energies are electronic, with no zero-point energy unless they say so. The slab is Hf24Si24, with its lowest 20 atoms held, in a cell of 1.07 nm² by 22.5 Å, with a dipole correction. Its k-mesh is 2×2 shifted for structures and 3×3 for energies, which are extrapolated from a Gaussian smearing of 0.2 eV. Each energy had a search for lower electronic states. rev-vdW-DF2's also tested for a magnet, and the other methods have spin only where it found one. Free molecules and solids were relaxed in rev-vdW-DF2 too, in cells and meshes of their own, and each method has one cutoff for them and the slab. Atoms count as bonded within 1.22 times the sum of their covalent radii plus 0.1 Å, and hollows of different stacking aren't told apart. Wavenumbers are with the slab held still, so by the reduced mass the stretch of a bond to one of its atoms is too low, by up to about half where that atom is much the lighter.", "search": "The learned potential PET-MAD relaxed 112 starts, which were made by bringing the free molecule down onto the face, and as that could put its centre on the slab, 48 more that were docked. It then tried 64 changes to the lowest. Another learned potential relaxed 144 more starts. DFT relaxed 4 of the proposed structures. Its state came from none of those searches' starts, but from a second search or a saddle's descent.", "known_errors": ["Against 9 binding energies of H, O and small molecules on Ru, Rh and Ir, derived from measurements, the mean absolute error was 0.33 eV (29% of the mean size) in rev-vdW-DF2, 0.49 (43%) in r²SCAN+rVV10, 0.33 (29%) in optB88-vdW and 0.29 (25%) in RPBE. In rev-vdW-DF2, all of them were too strong. RPBE's error is mostly that of NH₃ and two alkanes, which it binds too weakly or not at all. In rev-vdW-DF2, 7 differences between them of over 0.2 eV (0.61 on average) were 25% off, and 100% had the right sign. So rev-vdW-DF2 missed our pass mark (0.2 eV and 25%, with differences under 50% off and 85% right in sign). Trends between faces are barely tested. No measured case had a halogen, a precursor or a large ligand, or was on Mo or a compound.", "A random 75 early fragments were searched again, about three times as hard and from another seed. In rev-vdW-DF2 that found a state over 0.1 eV lower (3% of a mean formation energy) in 6 of them, by at most 0.8 eV. The larger ones among them had had about 50 to 65 starts on PET-MAD, where later ones have 112."], "first_starts_that_became_something_else_on_PET-MAD": {"SiH2I* + I*": 39, "SiHI* + H* + I*": 17, "SiH2* + 2 I*": 13, "SiH* + H* + 2 I*": 5, "others": 2}, "adsorption_energy_eV": {"reaction": "SiH2I2(g) → SiH2I2*", "rev-vdW-DF2": -2.4, "r²SCAN+rVV10": -2.38, "optB88-vdW": -2.47, "RPBE": -1.2, "range": "1.27 eV, 60% of their mean size (0.09 eV without RPBE)", "signs": "agree"}, "formation_energy_eV": {"reaction": "2 HI(g) + SiH4(g) → SiH2I2* + 2 H2(g)", "rev-vdW-DF2": -3.74, "r²SCAN+rVV10": -3.78, "optB88-vdW": -3.84, "RPBE": -2.43, "range": "1.41 eV, 41% of their mean size (0.10 eV without RPBE)", "signs": "agree"}, "desorption": {"about": "Whole, by detailed balance with an ideal gas, assuming that every collision sticks with no barrier, on 15 sites a nm². It may react sooner. The adsorbate's atoms vibrate harmonically on a rigid slab, with imaginary modes and those under 50 cm⁻¹ raised to that, which understates the entropy of what is loosely bound.", "°C": [200, 300, 400], "rev-vdW-DF2_zero_point_change_on_adsorbing_eV": -0.03, "free_energy_of_adsorption_at_10_Pa_eV": {"rev-vdW-DF2": [-1.16, -0.91, -0.67], "r²SCAN+rVV10": [-1.14, -0.89, -0.64], "optB88-vdW": [-1.23, -0.99, -0.74], "RPBE": [0.04, 0.28, 0.53]}, "log10_rate_constant_per_s": {"rev-vdW-DF2": [-8.7, -4.4, -1.4], "r²SCAN+rVV10": [-8.4, -4.2, -1.2], "optB88-vdW": [-9.5, -5.0, -1.9], "RPBE": [4.1, 6.1, 7.6], "range": [13.6, 11.1, 9.5], "range_without_RPBE": [1.1, 0.8, 0.7]}}, "in_rev-vdW-DF2": {"bonded": "I to 1 Hf (×2); Si to 1 Hf", "bonds_to_the_slab_Å": {"I1–Hf(s)": [2.81], "Si2–Hf(s)": [2.7], "I5–Hf(s)": [2.8]}, "own_bonds_Å": {"I1–Si2": 3.1, "Si2–H3": 1.51, "Si2–H4": 1.5, "Si2–I5": 3.13}, "bader_charge_e": -1.01, "bader_charges_e": {"I1": -0.48, "Si2": 1.23, "H3": -0.64, "H4": -0.65, "I5": -0.48}, "work_function_eV": {"clean": 4.4, "with_it": 5.04}, "d_band_centre_of_the_bonded_atoms_when_clean_eV": 1.4, "largest_move_of_a_slab_atom_Å": 0.24, "wavenumbers_cm-1": "60i 29 31 40 55 114 122 124 225 433 548 639 881 2052 2100", "poses_and_their_eV_above_it_on_the_structures_mesh": [["I to 1 Hf (×2); Si to 1 Hf", 0.0], ["Si to 2 Hf and 1 Si; H to 1 Hf (×2); I to 1 Hf", 0.33], ["I to 2 Hf (×2); Si to 1 Hf", 0.42]], "structure_Å": "I1 0.00 0.00 2.60; Si2 -3.00 0.11 1.82; H3 -3.18 -0.97 2.85; H4 -2.85 1.40 2.58; I5 -5.97 0.71 2.58; Hf(s) 0.21 -0.04 -0.20; Hf(s) -3.04 -0.27 -0.86; Hf(s) -6.04 1.07 -0.20"}, "doubts": ["Some of these results are doubtful; see the notes after them."], "notes_on_the_results": {"doubts": ["In DFT 1 of its 4 starts didn't stay whole, and the lowest of those became SiH2I* + I*, so this minimum may be a high and short-lived one, whose energy is no guide to how strongly the face binds it."]}, "run_times": ["a search for a fragment's poses with the learned potential PET-MAD (53 atoms): 551 s on 16 vCPUs (AMD EPYC).", "relaxations with a learned potential, and not DFT (53 atoms): 22 s on one shared H100.", "rev-vdW-DF2 relaxation of a slab, 5 runs (48 to 53 atoms): 56 to 186 s each on 16 vCPUs (AMD EPYC, Intel Xeon).", "rev-vdW-DF2 single point on a slab, with a search for lower electronic states, 3 runs (48 to 53 atoms): 25 to 248 s each on 16 vCPUs (AMD EPYC, Intel Xeon).", "r²SCAN+rVV10 single point on a slab, with a search for lower electronic states, 2 runs (48 to 53 atoms): 90 to 127 s each on 16 vCPUs (AMD EPYC).", "optB88-vdW single point on a slab, with a search for lower electronic states, 2 runs (48 to 53 atoms): 36 to 50 s each on 16 vCPUs (AMD EPYC).", "RPBE single point on a slab, with a search for lower electronic states, 2 runs (48 to 53 atoms): 24 to 28 s each on 16 vCPUs (AMD EPYC).", "rev-vdW-DF2 force constants of an adsorbate by finite differences in the DFT code (53 atoms): 240 s on 16 vCPUs (AMD EPYC)."]}